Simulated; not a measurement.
{"formula": "HoNiGa2", "space_group": "Cmcm", "property": "optical response and colour of a metal", "method": {"name": "r²SCAN", "program": "our DFT code", "known_error": "In our tests on 21 metals, its reflectance near 633 nm missed the measured one by 4 percentage points in the median, but by 19 to 28 in copper, TiN and AuAl₂, and in an earlier test by 38 in VN."}, "notes": ["The spectrum is that of independent particles, without local fields or spin–orbit coupling. The free electrons' damping isn't calculated, but taken as 0.1 eV. The transitions between bands are smeared by 0.1 eV, and their lifetimes, which would smooth peaks and dips, are left out.", "A reflectance is a flat surface's at normal incidence, and the colour is that of its mirror reflection in daylight. They and ε are means over polarisations. The film is free-standing and has that mean ε, and the sunlight is AM1.5G. The sphere is far smaller than the wavelength, and a value for a range is a mean over photon energy. The dip is the lowest clear local minimum from 390 to 750 nm, and its place is only rough.", "The 4f electrons of Ho are held in the core, so every transition from or to them is missing.", "The lowest plasmon is taken as the first energy at which ε₁ rises through zero with an ε₂ under 2, or under 5 if that zero is sharp. The strongest peak of energy loss can lie far higher. Over 8 eV ε₁ often grazes zero, so the plasmon can be many eV wide, and another zero could have counted. Its energy hasn't been tested against measurement.", "The remaining notes are on the crystal's structure and ground state.", "Ho is calculated as trivalent, with its 4f electrons held in the core, so their moment and levels are left out. Its PAW file is pslibrary's, regenerated with an added f projector that was set by agreement with VASP."], "structure": {"cell": {"a": 4.082, "b": 9.998, "c": 6.574}, "sites": [["Ho", "4c", 0, 0.0718, 0.25], ["Ni", "4c", 0, 0.7905, 0.25], ["Ga", "8f", 0, 0.3548, 0.0542]], "relaxed_in": "r²SCAN", "starting_structure": "a calculated one from the Materials Project"}, "values": {"unscreened_plasma_energy_of_free_electrons_eV": 4.04, "least_unscreened_plasma_energy_over_polarisations_eV": 3.23, "polarisation_of_plasmon_and_onset": "along a", "lowest_plasmon_eV": 14.59, "interband_onset_eV": null, "reflectance_percent": {"450 nm": 47, "550 nm": 52, "633 nm": 60, "650 nm": 61}, "permittivity_at_633_nm": {"ε1": -4.8, "ε2": 24}, "dip_in_reflectance": {"wavelength_nm": 390, "reflectance_percent": 43}, "interband_ε2": {"0.5 eV": 44, "0.75 eV": 27, "1 eV": 21, "1.25 eV": 24, "1.5 eV": 27, "2 eV": 22, "3 eV": 12, "5 eV": 9.0}, "plasmonic_quality_−ε1/ε2_at_633_nm": 0.2, "colour_CIELAB": {"L*": 78, "a*": 4, "b*": 7, "C*": 8}, "sunlight_absorbed_by_an_opaque_piece_percent": 44, "daylight_through_a_10_nm_film_percent": 26, "width_of_hyperbolic_range_eV": 0.0, "absorption_of_a_small_sphere_in_water_um2_per_um3": {"400 to 700 nm": 16, "700 to 1350 nm": 5.0}, "mean_interband_ε2_from_800_to_2500_nm": 26}, "ground_state": {"method": "r²SCAN", "program": "our DFT code", "energy_above_hull_meV_per_atom": 0, "magnetic_order_without_4f_moments": "none"}, "notes_on_the_results": {"notes": ["The free electrons' plasma energy is 4.04 eV (4.9 along a, 3.9 along b and 3.2 along c). The plasmon is given for light polarised along a, where the crystal conducts best. That polarisation's ε₁ first rises through zero at 1.22 eV, but with an ε₂ of 10 that is too damped to count as a plasmon. The lowest zero that is sharp, or has little loss, is the plasmon at 14.59 eV.", "Up to 8 eV, the mean ε₂ of the transitions between bands has a local peak of 28 at 1.7 eV. For light polarised along a, the ε₂ of the transitions between bands is already over 1 at 0.3 eV, the lowest energy that is looked at, so no onset is given. A clear window, in which it stays under 1 just above the plasmon, is looked for only where the plasmon lies under 5 eV.", "At 633 nm, depending on the polarisation, it reflects 61% along a, 63% along b and 57% along c, a contrast of 6 points.", "The absorption of a small sphere of it in water has no strong, clear peak between 0.5 and 5 eV, but rises to 58 μm² per μm³ by 5 eV. The sphere's plasmon needs ε₁ near −3.5 and a small ε₂.", "From 3.33 eV to 4.65 eV, ε₁ is negative for one polarisation and positive for another, and that is the widest of several such stretches. But to count as hyperbolic it has to be larger in size than ε₂ in both, and no such range is 0.05 eV wide. Within that stretch it comes nearest at 4.24 eV, where ε is 3.3 + 11i along a, −3.2 + 9.7i along b and −2.3 + 12i along c."]}, "run_times": {"this_property": ["Our DFT code, r²SCAN single point with independent-particle optics (8 atoms, 540 k-points, 61 empty bands): 38 min on 4 vCPUs (AMD EPYC)."]}}